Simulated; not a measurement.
{"formula": "Na2LiBiBr6", "space_group": "R3", "property": "spin–orbit splittings at the band edges", "method": {"name": "r²SCAN with spin–orbit coupling", "program": "dft", "known_error": "In our tests on 11 semiconductors with no atom heavier than tellurium, r²SCAN's split-off energies were typically 5% under the measured ones (in Carrier and Wei, arXiv:cond-mat/0403409), while its gaps are usually too narrow, and its spin splittings have had only one test against measurement (Sakano et al., arXiv:1205.3005)."}, "notes": ["The bands, and so the gap, were made self-consistent with spin–orbit coupling, with no atom moved.", "Coordinates of k are in the reciprocal axes of the conventional cell.", "The remaining notes are on the crystal's structure and ground state.", "Without spin–orbit coupling, the gap in r²SCAN+rVV10 of a compound of Pb, Bi or Po can be far wider than the real one, as it is in PbTe and Bi₂Te₃.", "With spin–orbit coupling a gap in r²SCAN+rVV10 is usually too narrow, so it needn't be nearer the real one than the gap without."], "values": {"r²SCAN_gap_without_the_coupling_eV": 3.84, "r²SCAN_gap_with_the_coupling_eV": 2.83, "valence_top_at": "near k = (0.25, −0.22, 0.51)", "conduction_bottom_at": "near k = (0, 0, 0.38)", "valence_spin_splitting_meV": 44, "conduction_spin_splitting_meV": 49, "conduction_spin_splitting_coefficient_α_eV_Å": 0.25}, "structure": {"cell": {"a": 7.072, "c": 20.725}, "sites": [["Na", "3a", 0, 0, 0], ["Na", "3a", 0, 0, 0.495], ["Li", "3a", 0, 0, 0.6681], ["Bi", "3a", 0, 0, 0.3181], ["Br", "9b", 0.0117, 0.3268, 0.5819], ["Br", "9b", 0.0015, 0.6459, 0.0707]], "relaxed_in": "r²SCAN+rVV10", "starting_structure": "a calculated one from the Alexandria database"}, "ground_state": {"method": "r²SCAN+rVV10", "program": "dft", "energy_above_hull_meV_per_atom": 15, "magnetic_order": "none"}, "notes_on_the_results": {"notes": ["Without the coupling, the conduction edge at the zone-boundary point k = (0, 0, 1.5) has three levels within 601 meV. With it, the second pair of levels there lies 1.54 eV higher than the first, and the third 2.00 eV higher. The closest fit to one threefold level has a split-off energy of 1.69 eV. That doesn't count as a value, since levels so far apart may be unrelated, and fit by chance.", "Without the coupling, the valence edge isn't a threefold level that lies clear of the other bands, so it gets no split-off energy.", "Spins at the valence edge: the band's two branches lie 44 meV apart. The edge is a valley away from the k-points at which time reversal makes them meet, so it has no linear coefficient. Of such points the band comes nearest to the edge at the zone-boundary point k = (0, 0.5, 1), 85 meV lower, near which its branches part by 2αk, with α of 0.18 eV Å roughly along [0 1 0], 0.13 roughly along [3 1 1], and next to nothing at right angles to both.", "Spins at the conduction edge: the band's two branches lie 49 meV apart. The edge lies 0.114 Å⁻¹ from Γ, where time reversal makes them meet, and 15 meV lower than the band there. Near Γ they part by 2αk, with a linear coefficient α of 0.25 eV Å along [0 0 1] and 0.08 across it. The spins mix Rashba's pattern with a radial one. Their component along any one axis makes up at most 52% of their squared length, with each direction of k weighted by its splitting squared. Rashba's pattern makes up 36% of the spins' squared length, with the same weights."]}, "run_times": {"this_property": ["r²SCAN single point, 2 runs (10 atoms): 9 s (50 k-points) and 18 s (162 k-points) on 4 vCPUs (Intel Xeon).", "r²SCAN single point with band energies, 3 runs (10 atoms, 50 k-points): from 11 s (bands at 26 k-points) to 19 s (bands at 37 k-points) on 4 vCPUs (Intel Xeon), summing to 44 s.", "r²SCAN+SOC single point with band energies (10 atoms, 50 k-points, with a search for the band edges over many further k-points): 13 s on 16 vCPUs (AMD EPYC).", "Together these used 8.2 vCPU-minutes."]}}